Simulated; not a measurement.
{"formula": "Sr2VMoO6", "space_group": "Cmmm", "property": "orbital make-up of the electronic states", "method": {"name": "r²SCAN+U (U = 1 eV on V and 2.7 eV on Mo), with Löwdin's projections of the states", "program": "our DFT code", "known_error": "In our tests on eleven compounds of Cr to Ni, VASP's U, which acts on other orbitals than our DFT code's, gave the d states 1 to 9 points more of the valence edge, in one made the lowest empty state another band's, and moved the d states' centre up by up to 0.4 eV and the anion's p down by up to 0.6 in the five where those were compared, while another choice of orbitals often changes a share by 10 to 60% of itself."}, "notes": ["Our DFT code projects the states on free atoms' orbitals, made orthogonal by Löwdin's method, and our own script averages over energy, so counts and shares are approximate.", "A shell's centre is the mean energy of the middle 80% of its filled states, over all its element's atoms, and its marks are the means around their 10% and 90% points. Its count includes its share of the bonds, so a formally empty shell has one too.", "What a shell has below the lowest energy that is counted, as in the 2s bands of N, O and F, is left out, so its count can be short.", "Energies are from the valence-band top, and states are counted down to −12 eV. A shell may have gaps between its marks, so its centre is a mean and needn't be a level. Weight in a distant band can pull a mark far out, and the centre too.", "The U lowers the filled states of the shell that it acts on and raises the empty ones, so these figures depend on its size.", "The shares of the highest filled and the lowest empty state are means over any states that are degenerate with them. Those within 0.3 eV can differ, since a flatter band nearby can outweigh that state.", "The rest of the states lies in shells that aren't named, such as most elements' outer s, or in no orbital, as between the atoms. Most metals' empty p shells aren't projected on, so their neighbours' counts and shares take in part of that weight.", "The empty d shell of Sr is projected on for the shares, and not for the counts.", "The d shell of Sr is wide enough to take in part of the neighbours' states, so its weight in the filled states can be too high.", "The remaining notes are on the crystal's structure and ground state.", "In r²SCAN+U, our DFT code puts Mo₂O₃, of which our lists have no measured sample, 0.2 eV per Mo below a mixture of Mo and MoO₂, with the metal at its fitted energy. VASP, whose U acts on other orbitals, puts it 0.1 eV above. So the energy of a reaction in which trivalent Mo changes its valence is unsure by a few tenths of an eV per Mo, which can bear on the energy above the hull.", "The gap in r²SCAN+U may be too narrow, but a U on Mo or W can also open a gap in a crystal that is really a metal.", "r²SCAN+U can choose the wrong magnetic order, or give one to a crystal that really has none.", "A U can give moments to a compound with one d electron that really has none, as it does the metal SrVO₃, and VO₂, whose ions really pair.", "With a U, an order of the d orbitals can distort a crystal far more than it really does."], "caution": "The crystal's structure or ground state is in some doubt; see the notes after the results.", "structure": {"cell": {"a": 7.825, "b": 7.863, "c": 7.92}, "sites": [["Sr", "8m", 0.25, 0.25, 0.2505], ["V", "2a", 0, 0, 0], ["V", "2d", 0, 0, 0.5], ["Mo", "2b", 0.5, 0, 0], ["Mo", "2c", 0.5, 0, 0.5], ["O", "4g", 0.2371, 0, 0], ["O", "4h", 0.2475, 0, 0.5], ["O", "4i", 0, 0.2484, 0], ["O", "4j", 0, 0.2484, 0.5], ["O", "4k", 0, 0, 0.2566], ["O", "4l", 0, 0.5, 0.2461]], "relaxed_in": "r²SCAN+U (U = 1 eV on V and 2.7 eV on Mo)", "starting_structure": "a calculated one from the Materials Project"}, "values": {"filled_shells": {"V 3d": {"electrons_per_atom": 3.0, "centre_eV": -4.21, "lower_mark_eV": -6.6, "upper_mark_eV": -0.9}, "Mo 4d": {"electrons_per_atom": 3.8, "centre_eV": -4.9, "lower_mark_eV": -7.2, "upper_mark_eV": -0.7}, "O 2p": {"electrons_per_atom": 5.1, "centre_eV": -4.52, "lower_mark_eV": -6.7, "upper_mark_eV": -2.6}}, "shares_within_0.3_eV_of_the_valence_band_top_percent": {"O 2p": 48, "Mo 4d": 48, "Sr 4d": 2, "V 3d": 1, "the rest": 2}, "shares_within_0.3_eV_of_the_conduction_band_bottom_percent": {"V 3d": 72, "O 2p": 20, "Mo 4d": 4, "Sr 4d": 3, "the rest": 2}, "shares_of_the_highest_filled_state_percent": {"O 2p": 50, "Mo 4d": 48, "Sr 4d": 1, "the rest": 1}, "shares_of_the_lowest_empty_state_percent": {"V 3d": 78, "O 2p": 19, "Sr 4d": 2, "the rest": 1}}, "ground_state": {"method": "r²SCAN+U", "program": "our DFT code", "energy_above_hull_meV_per_atom": 16, "magnetic_order": "ferrimagnetic", "kind_of_order_is_decided_in_this_method": false}, "notes_on_the_results": {"notes": ["The remaining notes are on the crystal's structure and ground state.", "The crystal's structure is within 0.1 Å of space group P4/mmm.", "The crystal's relaxation began in space group P4/mmm with 20 atoms in the primitive cell, and didn't keep that symmetry.", "Another structure of this formula, one built by analogy with a form of Sr₂MnMoO₆, in space group I4/m, lies 8 meV per atom below the crystal.", "The lowest calculated mixture of competing phases rests on the fitted energy of Mo, with which that metal's compounds are usually off by 0.1 eV for each of its atoms, and seldom by over 0.3. Alloys and other metal-rich compounds of Mo are left out in r²SCAN+U, and one of them might lower the mixture.", "The magnetic order is undecided, since the states that were compared may fill their orbitals differently.", "The electrons with a U may settle in several states, and this is the lowest that a search found in this cell."]}, "run_times": {"this_property": ["Our DFT code, r²SCAN+U single point with density of states, 2 runs (40 atoms, 4×4×4 k-mesh, 7×7×7 k-mesh for the density of states, spin-polarised): 3.5 to 5.9 min each on 16 vCPUs (AMD EPYC).", "Of these, the runs added for the analysis of the shells (methods run: r²SCAN+U) used 94 vCPU-minutes.", "Of these, the runs added for the analysis of the band edges (methods run: r²SCAN+U) used 56 vCPU-minutes.", "A calculation may also rest on runs that weren't added for it."]}}